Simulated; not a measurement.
{"material": "amorphous Zn₆₅In₃₅ oxide", "nominal_atomic_percent": {"In": 16.09, "O": 54.02, "Zn": 29.89}, "how_its_cells_were_made": "The learned potential PET-MAD-S 1.6 cooled 6 melts of about 100 atoms (starting temperature 2900 to 3200 K) at 65 to 190 K/ps, with its pressure corrected to DFT's, to 45% of their starting temperature, and then to 300 K in a few ps. VASP, in r²SCAN+rVV10 without spin, then relaxed each glass's atoms and volume at 0 K. Springs kept the hot anions from pairing. So fast a quench leaves more disorder than a real glass has, and the composition may really crystallise or unmix.", "cell": "Number 1 of 6. One cell's values scatter about the glass's.", "atoms_in_the_cell": {"In": 16, "O": 54, "Zn": 30}, "structure": {"method": "A learned potential's quench, last relaxed in r²SCAN+rVV10 by our DFT code.", "cubic_cell_side_angstrom": 10.766, "positions_angstrom": {"In": [[10.27, 6.98, 8.65], [9.4, 2.45, 2.92], [7.6, 6.6, 6.62], [4.34, 5.51, 4.3], [1.36, 0.18, 5.43], [1.01, 10.48, 2.07], [8.66, 10.03, 1.08], [9.19, 4.98, 0.89], [3.69, 2.05, 1.06], [7.17, 3.1, 5.41], [7.04, 10.62, 4.28], [2.24, 8.28, 7.23], [10.38, 5.39, 4.43], [6.72, 7.47, 1.52], [1.72, 3.01, 3.68], [4.81, 0.12, 6.94]], "O": [[8.98, 0.28, 9.04], [8.72, 4.16, 4.37], [4.59, 4.85, 9.43], [1.46, 0.76, 9.84], [3.3, 7.37, 5.34], [7.13, 9.4, 2.54], [8.75, 8.17, 7.66], [8.45, 10.29, 5.73], [1.57, 3.59, 8.15], [2.29, 9.29, 0.92], [0.71, 8.94, 5.78], [2.9, 1.74, 4.93], [5.26, 8.61, 0.46], [6.04, 10.15, 8.45], [5.93, 4.14, 3.91], [0.02, 4.26, 2.47], [9.18, 7.01, 5.12], [4.87, 7.15, 2.8], [4.42, 0.63, 10.52], [0.59, 8.69, 9.1], [10.04, 1.0, 1.32], [8.41, 6.46, 2.42], [7.22, 0.59, 0.41], [8.72, 5.61, 8.37], [8.07, 8.39, 10.56], [2.85, 10.27, 6.89], [8.76, 2.6, 6.79], [10.11, 9.29, 2.35], [10.03, 3.31, 10.37], [5.17, 9.97, 4.96], [3.88, 4.67, 6.25], [1.21, 6.49, 7.52], [6.77, 4.61, 6.87], [3.26, 8.5, 9.08], [0.09, 1.69, 4.28], [4.99, 1.04, 2.5], [8.05, 3.29, 1.51], [2.39, 3.48, 0.01], [1.89, 1.65, 2.0], [3.84, 1.9, 7.91], [0.89, 4.12, 5.41], [6.06, 7.1, 8.15], [0.32, 0.98, 7.08], [6.27, 6.71, 5.01], [2.65, 6.52, 0.79], [0.0, 6.01, 10.53], [5.76, 1.66, 5.89], [7.59, 1.73, 3.71], [2.25, 9.97, 3.72], [7.05, 2.73, 9.41], [0.68, 6.87, 3.37], [7.15, 5.7, 0.25], [2.87, 4.63, 3.08], [5.03, 3.63, 1.15]], "Zn": [[3.72, 4.98, 0.55], [10.56, 2.69, 6.12], [8.53, 2.03, 10.64], [6.19, 4.12, 10.42], [5.0, 8.13, 4.61], [3.4, 3.43, 9.01], [5.16, 8.45, 9.25], [4.14, 2.76, 6.11], [6.09, 1.05, 9.55], [7.47, 6.75, 9.48], [0.72, 2.16, 0.33], [6.3, 2.79, 2.47], [8.94, 0.72, 7.14], [3.89, 0.36, 3.89], [2.96, 10.23, 10.02], [1.46, 5.64, 2.04], [9.6, 8.78, 5.98], [7.34, 5.53, 3.77], [1.83, 8.1, 4.3], [9.6, 7.76, 3.24], [5.13, 5.38, 7.65], [2.01, 4.94, 6.79], [1.75, 7.77, 10.39], [5.65, 10.43, 1.22], [3.68, 8.06, 1.56], [0.75, 4.41, 9.66], [7.86, 9.46, 8.85], [1.91, 1.55, 8.08], [0.02, 10.51, 9.06], [8.09, 3.79, 8.17]]}}, "density": {"method": "The volume that VASP's r²SCAN+rVV10 gave after the learned potential's quench.", "known_error": "It was 4% from the measured density (root mean square) in 45 oxide glasses and dense films.", "g_per_cm3": 6.2}, "thermal_conductivity": {"method": "Calculated by the harmonic theory of Allen and Feldman, in r²SCAN+rVV10 without spin, by our plane-wave PAW DFT code. That relaxed the cell's atoms again at its volume, to 0.003 eV/Å, and found its force constants by perturbation theory, at 500 eV and Γ. They were interpolated to 4×4×4 wavevectors, with the long-ranged forces of the Born charges. A mode's diffusivity sums its couplings to the others by the heat flux, and we gave that sum's delta function a Gaussian's standard deviation of 0.91 meV, which is four spacings of the lower half of the modes. The modes have Bose–Einstein statistics, and the structure is frozen at every temperature. Anharmonicity, the long free paths of sound waves, any electrons' heat and a film's interfaces are left out.", "known_error": "It usually reads low, and it failed its check on films. For about 55 bulk oxide glasses at room temperature, it gave a median 0.8 of the measured value, and 0.65 to 1.1 for eight in ten. About a quarter of those were measured as diffusivities, which we multiplied by our own heat capacities. For 19 oxide and nitride films the median was 0.8 too, but that range was 0.5 to 1.6, and it predicted the changes between one laboratory's films no better than assuming none. In–Zn and In–Ga–Zn oxides read 0.45 to 0.75, and no oxide of Hf or Zr could be checked. Other temperatures are nearly unchecked, and the cold values can be much lower still, as Si₃N₄'s was at 100 K.", "cautions": ["Some of these results are doubtful; see the notes after them."], "at_300_k_w_per_m_k": 0.815, "along_x_y_and_z_at_300_k_w_per_m_k": [0.85, 0.837, 0.758], "by_temperature_w_per_m_k": {"100 K": 0.487, "150 K": 0.624, "200 K": 0.714, "250 K": 0.774, "300 K": 0.815, "400 K": 0.863, "500 K": 0.888, "600 K": 0.903}, "notes_on_the_results": {"cautions": ["In this cell, the Bragg reflections are near or over our limit for a glass, so there may be some crystalline order."]}}, "dielectric_response": {"method": "Perturbation theory in r²SCAN+rVV10 by our DFT code, on a shifted 2×2×2 mesh, with the ions' part from the harmonic modes at Γ. One soft mode can dominate that part in a cell.", "known_error": "These weren't themselves checked against measurements. In 356 oxide cells both constants were a median 2% above those of a method in VASP, whose static constant erred by about 25% against measured oxides. That one was 1.6 to 1.8 times too high for five of nine films with much La or Zr, and only 0.4 to 0.6 of the four highest measured constants, those of Nb₂O₅, SrTa₂O₆, LaLuO₃ and a bismuth borate.", "electronic_dielectric_constant": 4.49, "static_dielectric_constant": 14.0, "mean_born_charges_e": {"In": 3.22, "O": -2.13, "Zn": 2.11}}, "notes_on_the_results": {"remarks": ["1 of the 6 melts showed Bragg peaks at first, and ended amorphous only when cooled again, faster."]}, "run_times": ["r²SCAN+rVV10 relaxation, perturbation theory with a field and Allen–Feldman sums in our DFT code (100 atoms): 746 s on 16 vCPUs (AMD EPYC)."]}